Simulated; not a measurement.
{"formula": "La2Rh3Ir2B4", "space_group": "Fmmm", "property": "optical response and colour of a metal", "method": {"name": "r²SCAN", "program": "dft", "known_error": "In our tests on 21 metals, its reflectance near 633 nm missed the measured one by 4 percentage points in the median, but by 19 to 28 in copper, TiN and AuAl₂, and in an earlier test by 38 in VN."}, "notes": ["The spectrum is that of independent particles, without local fields or spin–orbit coupling. The free electrons' damping isn't calculated, but taken as 0.1 eV. The transitions between bands are smeared by 0.1 eV, and their lifetimes, which would smooth peaks and dips, are left out.", "A reflectance is a flat surface's at normal incidence, and the colour is that of its mirror reflection in daylight. They and ε are means over polarisations. The film is free-standing and has that mean ε, and the sunlight is AM1.5G. The sphere is far smaller than the wavelength, and a value for a range is a mean over photon energy.", "r²SCAN misplaces the f levels of La, so the transitions from or to them are unreliable.", "The lowest plasmon is taken as the first energy at which ε₁ rises through zero with an ε₂ under 2, or under 5 if that zero is sharp. The strongest peak of energy loss can lie far higher. Over 8 eV ε₁ often grazes zero, so the plasmon can be many eV wide, and another zero could have counted. Its energy hasn't been tested against measurement."], "structure": {"cell": {"a": 5.522, "b": 10.118, "c": 11.323}, "sites": [["La", "8i", 0, 0, 0.3587], ["Rh", "4a", 0, 0, 0], ["Rh", "8e", 0.25, 0.25, 0], ["Ir", "8f", 0.25, 0.25, 0.25], ["B", "16m", 0, 0.1612, 0.1308]], "relaxed_in": "r²SCAN", "starting_structure": "a calculated one, made by putting other elements into a structure from the Materials Project or the Crystallography Open Database and relaxing it with the learned potential PET-OMat"}, "values": {"unscreened_plasma_energy_of_free_electrons_eV": 2.73, "least_unscreened_plasma_energy_over_polarisations_eV": 2.03, "polarisation_of_plasmon_and_onset": "along b", "lowest_plasmon_eV": 13.22, "interband_onset_eV": null, "reflectance_percent": {"450 nm": 43, "550 nm": 47, "633 nm": 50, "650 nm": 51}, "permittivity_at_633_nm": {"ε1": 5.1, "ε2": 19}, "interband_ε2": {"0.5 eV": 30, "0.75 eV": 28, "1 eV": 31, "1.25 eV": 24, "1.5 eV": 24, "2 eV": 19, "3 eV": 12, "5 eV": 9.9}, "colour_CIELAB": {"L*": 74, "a*": 3, "b*": 5, "C*": 6}, "sunlight_absorbed_by_an_opaque_piece_percent": 48, "daylight_through_a_10_nm_film_percent": 27, "width_of_hyperbolic_range_eV": 0.0, "absorption_of_a_small_sphere_in_water_um2_per_um3": {"400 to 700 nm": 15, "700 to 1350 nm": 4.6}, "mean_interband_ε2_from_800_to_2500_nm": 27}, "ground_state": {"method": "r²SCAN", "program": "dft", "energy_above_hull_meV_per_atom": 2, "magnetic_order": "none"}, "notes_on_the_results": {"notes": ["The free electrons' plasma energy is 2.73 eV (2.2 along a, 3.7 along b and 2.0 along c). The plasmon is given for light polarised along b, where the crystal conducts best. That polarisation's ε₁ first rises through zero at 1.13 eV, but with an ε₂ of 23 that is too damped to count as a plasmon. The lowest zero that is sharp, or has little loss, is the plasmon at 13.22 eV.", "For light polarised along b, the ε₂ of the transitions between bands is already over 1 at 0.3 eV, the lowest energy that is looked at, so no onset is given. A clear window, in which it stays under 1 just above the plasmon, is looked for only where the plasmon lies under 5 eV.", "At 633 nm, by axis, ε is 3.6 + 17i along a, −1.8 + 14i along b and 14 + 26i along c. Depending on the polarisation, it reflects 48% along a, 50% along b and 53% along c, a contrast of 6 points by the unrounded values.", "The absorption of a small sphere of it in water has no strong, clear peak between 0.5 and 5 eV, but rises to 43 μm² per μm³ by 5 eV. The sphere's plasmon needs ε₁ near −3.5 and a small ε₂.", "From 5.49 eV to 6.81 eV, ε₁ is negative for one polarisation and positive for another, and that is the widest of several such stretches. But to count as hyperbolic it has to be larger in size than ε₂ in both, and no such range is 0.05 eV wide. Within that stretch it comes nearest at 5.76 eV, where ε is −1.7 + 9.3i along a, 1.6 + 7.8i along b and 2.7 + 8.0i along c."]}, "run_times": {"this_property": ["r²SCAN single point with independent-particle optics (11 atoms, 8×8×8 k-mesh, 159 bands, k·p interpolation between the k-points): 2.9 min on 4 vCPUs (AMD EPYC)."]}}